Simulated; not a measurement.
{"formula": "SrNi2B2", "space_group": "Cmcm", "property": "surface energy and work function", "of": {"face": "(0 0 1)", "termination": "half a plane of Sr, with B at 2.34 Å beneath it as cut"}, "method": {"name": "r²SCAN on a slab", "program": "dft", "known_error": "In our r²SCAN tests, work functions were 0.2 eV too low on average and up to 0.7 (37 faces of 16 crystals), and five elements' mean surface energies within 21% of measurement; compounds' are untested."}, "notes": ["The slab has no spin, so any moment that Ni would take up at the face is left out.", "The surface stress is rough: in our test on one face of a metal, it went from 0.8 to 1.9 N/m with the mesh and the thickness.", "The cut leaves half of one plane on each side, and a face that ends in a whole plane can have very different values.", "The slab is bare and stoichiometric. A learned potential (PET-OMat) chose its cut and starting positions, from which r²SCAN relaxed it. A reconstruction may have been missed, and no other thickness was tried."], "caution": "Some of these results are doubtful; see the notes after them.", "values": {"surface_energy_J_per_m2": 0.95, "work_function_eV": 2.63, "tensile_surface_stress_averaged_over_directions_N_per_m": 1.0, "outer_atoms_move_out_from_slab_middle_A": {"Sr": -0.19}}, "structure": {"cell": {"a": 6.135, "b": 4.741, "c": 10.312}, "sites": [["Sr", "4c", 0, 0.208, 0.25], ["Ni", "8e", 0.2041, 0, 0], ["B", "8f", 0, 0.3243, 0.5235]], "relaxed_in": "r²SCAN", "starting_structure": "a guess, made by putting other elements into another crystal's structure, and relaxing or resizing it with learned potentials", "slab": {"atoms": 40, "thickness_A": 20.6, "surface_cell": {"a": 4.74, "b": 6.14, "gamma": 90.0}}}, "ground_state": {"method": "r²SCAN", "program": "dft", "energy_above_hull_meV_per_atom": 0, "magnetic_order": "none"}, "notes_on_the_results": {"notes": ["Those differ slightly, which adds to the error of any difference between the runs, and can by itself fail a check.", "The cut breaks 27.5 Sr–Ni (3.03 to 3.44 Å) and 13.8 Sr–B (2.87 to 3.22 Å) bonds per nm², besides 6.9 Sr–B (3.44 Å) contacts, for the two new faces together."]}, "run_times": {"this_property": ["The learned potential PET-OMat, first guess at the structure, which DFT may not use (10 atoms): 10 s on 4 vCPUs (AMD EPYC).", "The learned potential PET-OMat, screening and relaxations of candidate slabs, 3 runs (at most 112 atoms): from 88 s (1 face) to 7.8 min (12 faces) on 16 vCPUs, summing to 12 min.", "r²SCAN relaxation in a fixed cell, 4 runs (cell with vacuum): from 26 s (30 atoms, 40 k-points, 5 steps) to 2.2 min (30 atoms, 40 k-points, 6 steps) on 16 vCPUs, summing to 4.3 min.", "r²SCAN single point (40 atoms, 108 k-points, cell with vacuum): 3.9 min on 16 vCPUs (Intel Xeon).", "r²SCAN single point, 6 runs: from 27 s (10 atoms, 1,512 k-points) to 2.3 min (30 atoms, 84 k-points, cell with vacuum) on 16 vCPUs, summing to 5.8 min.", "Together these used 7.0 vCPU-hours.", "These runs were for 4 cuts of its faces together."]}}